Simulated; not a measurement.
{"formula": "YRh4Al8", "space_group": "I4/mmm", "property": "optical response and colour of a metal", "method": {"name": "r²SCAN", "program": "dft", "known_error": "In our tests on 21 metals, its reflectance near 633 nm missed the measured one by 4 percentage points in the median, but by 19 to 28 in copper, TiN and AuAl₂, and in an earlier test by 38 in VN."}, "notes": ["The spectrum is that of independent particles, without local fields or spin–orbit coupling. The free electrons' damping isn't calculated, but taken as 0.1 eV. The transitions between bands are smeared by 0.1 eV, and their lifetimes, which would smooth peaks and dips, are left out.", "A reflectance is a flat surface's at normal incidence, and the colour is that of its mirror reflection in daylight. They and ε are means over polarisations. The film is free-standing and has that mean ε, and the sunlight is AM1.5G. The sphere is far smaller than the wavelength, and a value for a range is a mean over photon energy.", "The lowest plasmon is taken as the first energy at which ε₁ rises through zero with an ε₂ under 2, or under 5 if that zero is sharp. The strongest peak of energy loss can lie far higher. Over 8 eV ε₁ often grazes zero, so the plasmon can be many eV wide, and another zero could have counted. Its energy hasn't been tested against measurement."], "structure": {"cell": {"a": 8.631, "c": 5.422}, "sites": [["Y", "2a", 0, 0, 0], ["Rh", "8f", 0.25, 0.25, 0.25], ["Al", "8i", 0.3425, 0, 0], ["Al", "8j", 0.2758, 0.5, 0]], "relaxed_in": "r²SCAN", "starting_structure": "a calculated one from the Alexandria database"}, "values": {"unscreened_plasma_energy_of_free_electrons_eV": 3.95, "least_unscreened_plasma_energy_over_polarisations_eV": 3.6, "polarisation_of_plasmon_and_onset": "across c", "lowest_plasmon_eV": 18.21, "interband_onset_eV": null, "reflectance_percent": {"450 nm": 40, "550 nm": 52, "633 nm": 62, "650 nm": 63}, "permittivity_at_633_nm": {"ε1": -8.4, "ε2": 9.9}, "interband_ε2": {"0.5 eV": 122, "0.75 eV": 69, "1 eV": 41, "1.25 eV": 25, "1.5 eV": 19, "2 eV": 9.3, "3 eV": 8.8, "5 eV": 9.6}, "plasmonic_quality_−ε1/ε2_at_633_nm": 0.85, "colour_CIELAB": {"L*": 78, "a*": 3, "b*": 13, "C*": 13}, "sunlight_absorbed_by_an_opaque_piece_percent": 36, "daylight_through_a_10_nm_film_percent": 43, "width_of_hyperbolic_range_eV": 0.0, "absorption_of_a_small_sphere_in_water_um2_per_um3": {"400 to 700 nm": 23, "700 to 1350 nm": 4.6}, "mean_interband_ε2_from_800_to_2500_nm": 49}, "ground_state": {"method": "r²SCAN", "program": "dft", "energy_above_hull_meV_per_atom": 89, "magnetic_order": "none"}, "notes_on_the_results": {"notes": ["The free electrons' plasma energy is 3.95 eV (4.1 across c and 3.6 along c). The plasmon is given for light polarised across c, where the crystal conducts best. That polarisation's ε₁ first rises through zero at 3.14 eV, but with an ε₂ of 7.9 that is too damped to count as a plasmon. The lowest zero that is sharp, or has little loss, is the plasmon at 18.21 eV.", "Up to 8 eV, the mean ε₂ of the transitions between bands has a local peak of 10 at 3.9 eV. For light polarised across c, the ε₂ of the transitions between bands is already over 1 at 0.3 eV, the lowest energy that is looked at, so no onset is given. A clear window, in which it stays under 1 just above the plasmon, is looked for only where the plasmon lies under 5 eV.", "At 633 nm, by axis, ε is −13 + 10i across c and 0.16 + 9.0i along c. Depending on the polarisation, it reflects 73% across c and 40% along c, a contrast of 33 points.", "The absorption of a small sphere of it in water has no strong, clear peak between 0.5 and 5 eV. The sphere's plasmon needs ε₁ near −3.5 and a small ε₂.", "From 1.95 eV to 3.13 eV, ε₁ is negative for one polarisation and positive for another, and that is the widest of several such stretches. But to count as hyperbolic it has to be larger in size than ε₂ in both, and no such range is 0.05 eV wide. Within that stretch it comes nearest at 2.43 eV, where ε is −4.9 + 8.1i across c and 4.8 + 7.9i along c."]}, "run_times": {"this_property": ["r²SCAN single point with independent-particle optics (13 atoms, 320 k-points, 80-point k-mesh for the optics, 140 bands, k·p interpolation between the k-points): 68 s on 4 vCPUs (Intel Xeon)."]}}